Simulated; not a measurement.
{"material": "HfGa₂ on CdZnTe₂(001)", "family": "metallic compounds on III–V and II–VI semiconductors", "design": {"semiconductor": "CdZnTe2", "face": "(001)", "contact": "HfGa2"}, "name": "HfGa₂ on CdZnTe₂(001)", "semiconductor": "CdZnTe2", "semiconductor_face": "(001)", "contact": "HfGa2", "contact_structure": "relaxed from COD 1522868", "contact_space_group": "I4_1/amd", "spin": "none, so any magnetic order is left out", "terminating_element": null, "segregated_element": null, "method": "Periodic cells of alternating semiconductor and contact, each with two interfaces and its own orientation of the contact, which takes the strain. The learned potential PET-MAD chose each cell's endings and arrangement. Our DFT code then relaxed all but the semiconductor's middle in r²SCAN (PAW, 480 eV). A barrier joins r²SCAN's Fermi level to the bulk's HSE06 band edges through the electrostatic potential in that middle, with spin–orbit coupling in the valence edge. It and the interface energy are means of the cell's two interfaces. The interface energy is against the bulk semiconductor and the strained contact, whose strain energy is the learned potential's, at the chemical potentials given, which are in the middle of any range that is left free, and against the pure element for any added atoms. That with no reservoir has each cell at the potentials that favour it least, of those that the two crystals allow with the difference between the two mixed elements held as given. A relaxation has settled once its forces are under 0.12 eV/Å and the next step promises under 0.03 eV, or once they are under 0.35 eV/Å and two steps have gained under 0.03 eV.", "check_against_measurements": {"summary": "This method failed its comparison with measurements on such contacts. Against 47 published barriers of cleanly laid contacts on III–V crystals, nearly all pure metals and two on an antimony-covered face, it was 0.30 eV off (root mean square), and 0.19 eV too low on average. The difference between two contacts on one crystal was 0.22 eV off, which is worse than the 0.17 eV of predicting none, though the difference between two semiconductors under one metal did beat that. These compounds, the ordered alloys and interface energies are unchecked. So these values are this method's, and aren't known to be a real contact's.", "properties": {}}, "notes": ["with one cell, the barrier is that of the arrangement found, and another search could give a different one", "every interface is clean and at 0 K; the search lets the outer 3 to 4 Å of each crystal mix, which for a reactive metal can take up most or all of the contact, as that may be only 11 Å thick", "the search is short and can miss the lowest arrangement, and the barriers have no image lowering or band bending", "the k-mesh is shifted to leave out the zone's centre, so states at a band's very edge aren't sampled; a negative barrier means that the Fermi level lies in the band, and its size is rough", "VASP supplied the band edges' small steps from the k-mesh to the true extrema, and the spin–orbit shift", "the two mixed elements' chemical potentials differ as the energies of formation of CdTe and ZnTe do, or as nearly as the contact allows", "CdZnTe₂ is an ordered crystal, which stands for the alloy with equal parts", "a parent compound's calculated gap is 0.2 to 0.4 eV too narrow, so this crystal's is probably narrower than the real alloy's", "the comparison with measurements above has no II–VI crystal; in a separate one, electron barriers on ZnS, ZnTe and CdTe were nearly 0.4 eV too low"], "caution": "Some of these results are doubtful; see the notes after them.", "electron_barrier_eV": 0.87, "hole_barrier_eV": 0.6, "hse06_band_gap_eV": 1.48, "interface_energy_J_per_m2": 0.67, "interface_energy_with_no_reservoir_J_per_m2": 1.38, "values_are": "means over the cells", "cells_without_a_result": 0, "barrier_standard_error_eV": 0.35, "barrier_standard_error_is": "from the difference between a cell's two interfaces", "chemical_potentials_against_the_elements_eV": {"Cd": -0.56, "Zn": -0.56, "Te": -0.56, "Hf": -0.75, "Ga": -0.38}, "cells": [{"contact_face": "(001)", "contact_strains_percent": [-0.9, -0.9], "area_angstrom2": 79.8, "formula": "Cd16Ga70Hf40Te37Zn15", "electron_barrier_eV": 0.87, "hole_barrier_eV": 0.6, "interface_energy_J_per_m2": 0.67, "rough_electron_barriers_at_the_semiconductors_upper_and_lower_faces_from_the_field_in_its_middle_eV": [1.22, 0.52], "k_mesh": [4, 4, 1], "largest_force_eV_per_angstrom": 0.095, "relaxation_settled": true, "thickest_mixed_layer_angstrom": 0.0, "contact_atoms": 110, "contact_atoms_over_3.6_angstrom_from_the_semiconductors": 90, "structure_from_the_learned_potential": {"lattice_angstrom": [[8.936, 0.0, 0.0], [0.0, 8.936, 0.0], [-0.003, -4.473, 51.892]], "species": ["Hf", "Hf", "Hf", "Hf", "Hf", "Ga", "Ga", "Ga", "Ga", "Ga", "Ga", "Ga", "Ga", "Ga", "Ga", "Hf", "Hf", "Hf", "Hf", "Hf", "Te", "Te", "Te", "Te", "Te", "Cd", "Cd", "Cd", "Cd", "Te", "Te", "Te", "Te", "Zn", "Zn", "Zn", "Zn", "Te", "Te", "Te", "Te", "Cd", "Cd", "Cd", "Cd", "Te", "Te", "Te", "Te", "Zn", "Zn", "Zn", "Zn", "Te", "Te", "Te", "Te", "Cd", "Cd", "Cd", "Cd", "Te", "Te", "Te", "Te", "Zn", "Zn", "Zn", "Zn", "Te", "Te", "Te", "Te", "Cd", "Cd", "Cd", "Cd", "Te", "Te", "Te", "Te", "Zn", "Zn", "Zn", "Te", "Te", "Te", "Te", "Hf", "Hf", "Hf", "Hf", "Hf", "Ga", "Ga", "Ga", "Ga", "Ga", "Ga", "Ga", "Ga", "Ga", "Ga", "Hf", "Hf", "Hf", "Hf", "Hf", "Ga", "Ga", "Ga", "Ga", "Ga", "Ga", "Ga", "Ga", "Ga", "Ga", "Hf", "Hf", "Hf", "Hf", "Hf", "Ga", "Ga", "Ga", "Ga", "Ga", "Ga", "Ga", "Ga", "Ga", "Ga", "Hf", "Hf", "Hf", "Hf", "Hf", "Ga", "Ga", "Ga", "Ga", "Ga", "Ga", "Ga", "Ga", "Ga", "Ga", "Hf", "Hf", "Hf", "Hf", "Hf", "Ga", "Ga", "Ga", "Ga", "Ga", "Ga", "Ga", "Ga", "Ga", "Ga", "Hf", "Hf", "Hf", "Hf", "Hf", "Ga", "Ga", "Ga", "Ga", "Ga", "Ga", "Ga", "Ga", "Ga", "Ga"], "cartesian_positions_angstrom": [[0.914, 7.154, -17.788], [8.039, 1.787, -17.788], [6.259, 5.35, -17.764], [2.691, 3.591, -17.762], [4.476, 8.937, -17.757], [8.943, 4.474, -17.406], [1.809, 0.919, -17.39], [7.142, 8.027, -17.39], [5.353, 2.682, -17.369], [3.596, 6.263, -17.366], [8.946, 8.937, -15.732], [7.161, 3.543, -15.635], [1.794, 5.395, -15.63], [3.558, 1.816, -15.56], [5.399, 7.122, -15.56], [6.222, 0.877, -15.151], [0.889, 2.721, -15.151], [2.735, 8.064, -15.146], [8.068, 6.221, -15.149], [4.478, 4.469, -15.102], [8.129, 1.504, -13.136], [0.821, 7.45, -13.13], [6.429, 5.062, -12.937], [2.526, 3.878, -12.939], [4.483, 8.942, -12.869], [6.188, 7.176, -11.138], [2.745, 1.758, -11.142], [1.986, 6.048, -10.967], [6.955, 2.89, -10.962], [8.61, 6.7, -9.38], [0.326, 2.234, -9.379], [4.175, 6.671, -9.249], [4.759, 2.263, -9.251], [0.002, -0.001, -7.904], [0.002, 4.468, -7.871], [4.469, 0.0, -7.802], [4.468, 4.466, -7.79], [6.702, 8.936, -6.376], [6.702, 4.468, -6.376], [2.234, 0.0, -6.376], [2.234, 4.468, -6.376], [6.702, 6.702, -4.653], [6.702, 2.234, -4.653], [2.234, 6.702, -4.653], [2.234, 2.234, -4.653], [8.936, 6.702, -2.929], [0.0, 2.234, -2.929], [4.468, 6.702, -2.929], [4.468, 2.234, -2.929], [0.0, 0.0, -1.464], [0.0, 4.468, -1.464], [4.468, 0.0, -1.464], [4.468, 4.468, -1.464], [6.702, 8.936, 0.0], [6.702, 4.468, 0.0], [2.234, 0.0, 0.0], [2.234, 4.468, 0.0], [6.702, 6.702, 1.724], [6.702, 2.234, 1.724], [2.234, 6.702, 1.724], [2.234, 2.234, 1.724], [8.936, 6.702, 3.447], [0.0, 2.234, 3.447], [4.468, 6.702, 3.447], [4.468, 2.234, 3.447], [0.0, 0.0, 4.912], [0.0, 4.468, 4.912], [4.468, 0.0, 4.912], [4.468, 4.468, 4.912], [6.702, 8.936, 6.376], [6.702, 4.468, 6.376], [2.234, 0.0, 6.376], [2.234, 4.468, 6.376], [6.82, 6.701, 8.085], [6.817, 2.236, 8.131], [2.136, 6.698, 8.132], [2.135, 2.235, 8.087], [8.91, 6.875, 9.882], [0.039, 2.046, 9.883], [4.512, 6.682, 9.812], [4.437, 2.242, 9.813], [0.009, 4.46, 10.755], [4.471, 8.927, 11.172], [4.474, 4.46, 11.322], [6.895, 4.003, 12.545], [2.052, 4.926, 12.542], [2.262, 0.033, 12.803], [6.688, 8.895, 12.805], [1.108, 7.054, 14.726], [7.837, 1.882, 14.73], [4.472, 8.944, 14.781], [6.273, 5.335, 14.92], [2.666, 3.601, 14.921], [5.265, 2.683, 15.265], [7.279, 7.917, 15.286], [3.68, 6.26, 15.268], [1.669, 1.017, 15.292], [8.94, 4.472, 15.3], [6.243, 0.892, 16.968], [2.703, 8.039, 16.97], [4.472, 4.466, 17.114], [0.861, 2.717, 17.127], [8.084, 6.217, 17.127], [8.94, 8.934, 17.344], [7.135, 3.553, 17.42], [1.813, 5.377, 17.421], [3.53, 1.755, 17.421], [5.415, 7.174, 17.42], [3.592, 6.264, 19.34], [0.004, 4.47, 19.349], [5.352, 2.675, 19.34], [1.776, 0.87, 19.33], [7.167, 8.07, 19.326], [2.682, 3.575, 19.358], [8.049, 1.783, 19.342], [4.478, 8.936, 19.357], [0.909, 7.154, 19.342], [6.273, 5.36, 19.357], [1.793, 5.363, 21.279], [7.15, 3.564, 21.278], [3.566, 1.781, 21.274], [0.002, 8.931, 21.273], [5.378, 7.147, 21.273], [4.47, 4.466, 21.63], [0.893, 2.68, 21.638], [6.25, 0.892, 21.641], [2.69, 8.039, 21.641], [8.048, 6.25, 21.639], [2.685, 3.572, 23.476], [8.046, 1.783, 23.477], [4.472, 8.932, 23.476], [0.898, 7.146, 23.478], [6.26, 5.357, 23.476], [3.582, 6.252, 23.836], [0.006, 4.464, 23.836], [5.365, 2.678, 23.836], [1.793, 0.89, 23.837], [7.154, 8.039, 23.837], [2.692, 8.044, 25.756], [8.054, 6.258, 25.755], [4.479, 4.471, 25.756], [0.905, 2.684, 25.755], [6.266, 0.897, 25.756], [5.366, 7.152, 25.78], [1.792, 5.365, 25.779], [7.154, 3.578, 25.779], [3.58, 1.791, 25.78], [0.006, 0.004, 25.78], [3.58, 6.256, 27.693], [0.007, 4.469, 27.694], [5.369, 2.682, 27.693], [1.794, 0.895, 27.693], [7.155, 8.043, 27.693], [4.473, 8.938, 28.058], [0.899, 7.151, 28.061], [6.26, 5.363, 28.059], [2.686, 3.576, 28.059], [8.048, 1.789, 28.061], [5.365, 7.148, 29.896], [1.793, 5.363, 29.898], [7.154, 3.574, 29.899], [3.581, 1.789, 29.895], [0.006, 8.936, 29.898], [2.688, 8.044, 30.255], [8.047, 6.255, 30.256], [4.474, 4.467, 30.253], [0.902, 2.679, 30.256], [6.26, 0.891, 30.255], [4.473, 8.939, 32.188], [0.904, 7.151, 32.187], [6.255, 5.359, 32.184], [2.692, 3.584, 32.184], [8.043, 1.793, 32.187], [3.588, 6.261, 32.206], [0.013, 4.47, 32.198], [5.372, 2.68, 32.205], [1.802, 0.895, 32.201], [7.16, 8.046, 32.201]]}, "structure_relaxed_in_r2scan": {"lattice_angstrom": [[8.936, 0.0, 0.0], [0.0, 8.936, 0.0], [-0.001, -4.468, 51.898]], "species": ["Hf", "Hf", "Hf", "Hf", "Hf", "Ga", "Ga", "Ga", "Ga", "Ga", "Ga", "Ga", "Ga", "Ga", "Ga", "Hf", "Hf", "Hf", "Hf", "Hf", "Te", "Te", "Te", "Te", "Te", "Cd", "Cd", "Cd", "Cd", "Te", "Te", "Te", "Te", "Zn", "Zn", "Zn", "Zn", "Te", "Te", "Te", "Te", "Cd", "Cd", "Cd", "Cd", "Te", "Te", "Te", "Te", "Zn", "Zn", "Zn", "Zn", "Te", "Te", "Te", "Te", "Cd", "Cd", "Cd", "Cd", "Te", "Te", "Te", "Te", "Zn", "Zn", "Zn", "Zn", "Te", "Te", "Te", "Te", "Cd", "Cd", "Cd", "Cd", "Te", "Te", "Te", "Te", "Zn", "Zn", "Zn", "Te", "Te", "Te", "Te", "Hf", "Hf", "Hf", "Hf", "Hf", "Ga", "Ga", "Ga", "Ga", "Ga", "Ga", "Ga", "Ga", "Ga", "Ga", "Hf", "Hf", "Hf", "Hf", "Hf", "Ga", "Ga", "Ga", "Ga", "Ga", "Ga", "Ga", "Ga", "Ga", "Ga", "Hf", "Hf", "Hf", "Hf", "Hf", "Ga", "Ga", "Ga", "Ga", "Ga", "Ga", "Ga", "Ga", "Ga", "Ga", "Hf", "Hf", "Hf", "Hf", "Hf", "Ga", "Ga", "Ga", "Ga", "Ga", "Ga", "Ga", "Ga", "Ga", "Ga", "Hf", "Hf", "Hf", "Hf", "Hf", "Ga", "Ga", "Ga", "Ga", "Ga", "Ga", "Ga", "Ga", "Ga", "Ga", "Hf", "Hf", "Hf", "Hf", "Hf", "Ga", "Ga", "Ga", "Ga", "Ga", "Ga", "Ga", "Ga", "Ga", "Ga"], "cartesian_positions_angstrom": [[0.913, 7.151, -17.828], [8.04, 1.789, -17.828], [6.268, 5.349, -17.796], [2.686, 3.592, -17.796], [4.477, 8.938, -17.779], [8.945, 4.47, -17.364], [1.799, 0.912, -17.361], [7.155, 8.028, -17.36], [5.356, 2.684, -17.353], [3.598, 6.257, -17.354], [8.945, 8.939, -15.713], [7.15, 3.53, -15.644], [1.804, 5.413, -15.644], [3.561, 1.827, -15.601], [5.394, 7.113, -15.601], [6.207, 0.867, -15.171], [0.897, 2.722, -15.156], [2.746, 8.074, -15.17], [8.058, 6.22, -15.155], [4.476, 4.471, -15.118], [8.125, 1.486, -13.143], [0.828, 7.46, -13.141], [6.443, 5.074, -12.944], [2.508, 3.865, -12.943], [4.477, 8.94, -12.868], [6.17, 7.171, -11.133], [2.768, 1.766, -11.133], [1.963, 6.043, -10.979], [6.978, 2.894, -10.979], [8.608, 6.696, -9.38], [0.33, 2.237, -9.379], [4.16, 6.67, -9.257], [4.779, 2.264, -9.257], [0.0, -0.002, -7.903], [0.0, 4.467, -7.866], [4.468, -0.001, -7.797], [4.468, 4.467, -7.794], [6.702, 8.936, -6.376], [6.702, 4.468, -6.376], [2.234, 0.0, -6.376], [2.234, 4.468, -6.376], [6.702, 6.702, -4.653], [6.702, 2.234, -4.653], [2.234, 6.702, -4.653], [2.234, 2.234, -4.653], [8.936, 6.702, -2.929], [0.0, 2.234, -2.929], [4.468, 6.702, -2.929], [4.468, 2.234, -2.929], [0.0, 0.0, -1.464], [0.0, 4.468, -1.464], [4.468, 0.0, -1.464], [4.468, 4.468, -1.464], [6.702, 8.936, 0.0], [6.702, 4.468, 0.0], [2.234, 0.0, 0.0], [2.234, 4.468, 0.0], [6.702, 6.702, 1.724], [6.702, 2.234, 1.724], [2.234, 6.702, 1.724], [2.234, 2.234, 1.724], [8.936, 6.702, 3.447], [0.0, 2.234, 3.447], [4.468, 6.702, 3.447], [4.468, 2.234, 3.447], [0.0, 0.0, 4.912], [0.0, 4.468, 4.912], [4.468, 0.0, 4.912], [4.468, 4.468, 4.912], [6.702, 8.936, 6.376], [6.702, 4.468, 6.376], [2.234, 0.0, 6.376], [2.234, 4.468, 6.376], [6.822, 6.706, 8.083], [6.811, 2.236, 8.124], [2.135, 6.699, 8.126], [2.124, 2.23, 8.084], [8.919, 6.891, 9.868], [0.026, 2.038, 9.867], [4.511, 6.693, 9.806], [4.435, 2.238, 9.805], [0.006, 4.465, 10.72], [4.475, 8.934, 11.174], [4.474, 4.464, 11.31], [6.896, 4.056, 12.506], [2.052, 4.878, 12.505], [2.233, 0.1, 12.858], [6.712, 8.835, 12.86], [1.118, 7.021, 14.744], [7.83, 1.914, 14.743], [4.473, 8.936, 14.834], [6.289, 5.333, 14.914], [2.66, 3.605, 14.914], [5.252, 2.693, 15.265], [7.275, 7.946, 15.36], [3.696, 6.244, 15.26], [1.672, 0.992, 15.356], [8.942, 4.469, 15.283], [6.244, 0.908, 16.974], [2.705, 8.03, 16.969], [4.474, 4.47, 17.044], [0.839, 2.724, 17.096], [8.109, 6.213, 17.097], [8.942, 8.936, 17.416], [7.134, 3.578, 17.457], [1.814, 5.361, 17.456], [3.549, 1.792, 17.455], [5.399, 7.146, 17.455], [3.593, 6.258, 19.366], [0.007, 4.469, 19.394], [5.355, 2.681, 19.367], [1.799, 0.874, 19.346], [7.149, 8.065, 19.348], [2.677, 3.577, 19.412], [8.038, 1.79, 19.372], [4.476, 8.937, 19.376], [0.912, 7.149, 19.373], [6.274, 5.364, 19.413], [1.804, 5.38, 21.318], [7.144, 3.558, 21.318], [3.587, 1.781, 21.316], [0.007, 8.938, 21.279], [5.36, 7.156, 21.316], [4.474, 4.468, 21.65], [0.9, 2.695, 21.637], [6.261, 0.89, 21.652], [2.688, 8.047, 21.653], [8.049, 6.244, 21.636], [2.686, 3.579, 23.489], [8.045, 1.785, 23.484], [4.474, 8.937, 23.503], [0.904, 7.154, 23.484], [6.263, 5.359, 23.489], [3.584, 6.254, 23.854], [0.006, 4.47, 23.848], [5.364, 2.684, 23.853], [1.791, 0.904, 23.85], [7.157, 8.034, 23.849], [2.69, 8.046, 25.752], [8.053, 6.256, 25.758], [4.476, 4.47, 25.761], [0.899, 2.684, 25.758], [6.262, 0.894, 25.752], [5.367, 7.15, 25.79], [1.796, 5.365, 25.789], [7.153, 3.576, 25.789], [3.582, 1.79, 25.79], [0.007, 0.003, 25.788], [3.583, 6.258, 27.694], [0.008, 4.47, 27.691], [5.367, 2.681, 27.694], [1.795, 0.894, 27.692], [7.155, 8.045, 27.692], [4.475, 8.937, 28.044], [0.9, 7.152, 28.048], [6.263, 5.363, 28.047], [2.688, 3.576, 28.047], [8.051, 1.787, 28.048], [5.373, 7.15, 29.908], [1.794, 5.363, 29.902], [7.157, 3.577, 29.901], [3.577, 1.79, 29.908], [0.007, 8.938, 29.903], [2.693, 8.042, 30.215], [8.05, 6.255, 30.221], [4.475, 4.47, 30.216], [0.901, 2.686, 30.221], [6.256, 0.899, 30.215], [4.475, 8.94, 32.15], [0.908, 7.152, 32.146], [6.253, 5.361, 32.144], [2.697, 3.583, 32.145], [8.042, 1.792, 32.146], [3.584, 6.261, 32.187], [0.009, 4.471, 32.17], [5.37, 2.681, 32.187], [1.798, 0.896, 32.167], [7.155, 8.047, 32.167]]}}], "notes_on_the_results": {"notes": ["in cell 1 the two interfaces together are rich in the semiconductor's anions, as the search could choose among a face's endings and add atoms; a real contact with fewer to draw on could have another barrier", "the search could add or remove atoms at the chemical potentials given, as if from a reservoir, and the interface energy includes what that gained; had the two crystals been their only source, with pure elements left over or the alloy's proportions shifted, the same cells would give 1.38 J/m², or less if those elements reacted in turn", "along (001) this ordered alloy is a stack of pure planes, and the search tried only three of each face's four endings, so which parent compound's layer meets the contact, and a surplus of up to a plane, may come from that limit or from only a slight preference"]}, "run_times": ["structure search with the learned potential PET-MAD (178 atoms): 1,165 s on 16 vCPUs (AMD EPYC).", "r²SCAN relaxation in our DFT code (178 atoms): 404 s on 60 vCPUs (AMD EPYC).", "r²SCAN single point in our DFT code (178 atoms): 3,919 s on 60 vCPUs (AMD EPYC)."]}